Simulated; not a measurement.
{"formula": "FeB2", "space_group": "P6_3/mmc", "property": "Bader charges", "method": {"name": "r²SCAN, with Bader's analysis of the density", "program": "our DFT code", "known_error": "In our tests on over 100 crystals, our DFT code's and VASP's mean charges of an element differed by 0.01 e in the median, and by about 0.3 e at most, in perchlorates, where our DFT code's match a calculation with all the electrons."}, "notes": ["A Bader charge is not an oxidation state: in a salt it's usually smaller, and in an alloy it also counts how the atoms share the space.", "Our own script averages the atoms' charges, and gives any maximum of the density on a bond between two like atoms of a non-metal or metalloid to those atoms.", "Electrons between the atoms, as in an electride, count as an atom's unless the density has a maximum there.", "The remaining notes are on the crystal's structure and ground state.", "r²SCAN puts the magnetic metals Cr, Fe and Co too low in energy beside many of their compounds, so one that has been made can seem unstable, most of all where that element is among its competing phases.", "r²SCAN can give a metal moments that are too large, or that the real one lacks, and can choose the wrong order."], "caution": "The crystal's structure or ground state is in some doubt; see the notes after the results.", "values": {"mean_charges_e": {"Fe": 0.4, "B": -0.2}, "mean_basin_volumes_Å3": {"Fe": 9.1, "B": 6.8}}, "structure": {"cell": {"a": 2.8, "c": 6.704}, "sites": [["Fe", "2c", "1/3", "2/3", 0.25], ["B", "4f", "1/3", "2/3", 0.5559]], "relaxed_in": "r²SCAN", "starting_structure": "a calculated one from the Alexandria database"}, "ground_state": {"method": "r²SCAN", "program": "our DFT code", "energy_above_hull_meV_per_atom": 68, "magnetic_order": "antiferromagnetic"}, "notes_on_the_results": {"notes": ["The remaining notes are on the crystal's structure and ground state.", "Another structure of this formula, one from the Materials Project in space group Pnma, lies 28 meV per atom below the crystal."]}, "run_times": {"this_property": ["Our DFT code, r²SCAN single point with Bader charges (6 atoms, 2,592 k-points, spin-polarised): 38 s on 4 vCPUs (AMD EPYC)."]}}